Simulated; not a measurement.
{"material": "amorphous Sn₅₃Ga₂₅In₂₂ oxide", "nominal_atomic_percent": {"Ga": 9.04, "In": 7.96, "O": 63.83, "Sn": 19.17}, "how_its_cells_were_made": "The learned potential PET-MAD-S 1.6 cooled 6 melts of about 100 atoms (starting temperature 3500 to 4400 K) at 78 to 97 K/ps, with its pressure corrected to DFT's, to 45% of their starting temperature, and then to 300 K in a few ps. VASP, in r²SCAN+rVV10 without spin, then relaxed each glass's atoms and volume at 0 K. Springs kept the hot anions from pairing. So fast a quench leaves more disorder than a real glass has, and the composition may really crystallise or unmix.", "cell": "Number 5 of 6. One cell's values scatter about the glass's.", "atoms_in_the_cell": {"Ga": 9, "In": 7, "O": 62, "Sn": 19}, "structure": {"method": "A learned potential's quench, last relaxed in r²SCAN+rVV10 by our DFT code.", "cubic_cell_side_angstrom": 10.803, "positions_angstrom": {"Ga": [[10.73, 9.38, 8.45], [6.81, 3.03, 9.47], [4.2, 0.44, 2.11], [1.99, 6.47, 1.59], [8.93, 6.35, 9.05], [1.48, 8.63, 6.1], [9.31, 10.07, 2.88], [1.7, 1.4, 7.3], [6.18, 5.65, 1.11]], "In": [[3.95, 1.93, 4.77], [3.17, 4.28, 7.17], [6.34, 7.94, 7.18], [3.12, 3.56, 1.79], [9.57, 7.33, 6.11], [1.19, 1.14, 3.53], [6.95, 4.47, 6.37]], "O": [[10.21, 2.08, 2.82], [6.93, 9.27, 10.54], [9.68, 2.57, 5.96], [7.04, 6.52, 8.6], [7.27, 6.73, 2.08], [5.21, 3.68, 4.86], [7.84, 3.4, 7.96], [8.91, 6.79, 4.1], [0.49, 10.18, 2.76], [4.99, 7.33, 3.51], [6.05, 1.21, 4.42], [7.49, 2.61, 1.64], [8.85, 9.91, 9.05], [9.8, 7.69, 8.19], [2.88, 0.48, 8.45], [8.91, 5.41, 6.75], [2.18, 8.05, 4.27], [8.06, 1.73, 9.99], [3.2, 2.32, 6.6], [0.78, 6.88, 6.07], [5.63, 1.64, 8.99], [1.03, 0.91, 5.59], [3.17, 9.51, 6.13], [5.69, 9.8, 8.03], [6.12, 4.52, 10.4], [5.42, 4.64, 2.45], [9.06, 0.07, 1.2], [4.64, 2.2, 2.44], [7.89, 0.41, 6.88], [1.65, 8.72, 8.03], [10.53, 9.35, 6.2], [7.83, 8.5, 5.86], [2.36, 2.81, 3.56], [2.93, 5.12, 9.04], [3.29, 0.16, 3.8], [5.23, 4.5, 7.65], [4.44, 7.4, 7.96], [10.19, 4.85, 9.19], [1.77, 4.88, 0.74], [0.11, 0.52, 8.01], [0.12, 2.52, 10.77], [2.95, 5.52, 2.95], [3.14, 5.55, 5.55], [9.03, 0.26, 4.45], [2.56, 0.47, 1.06], [7.76, 3.77, 4.45], [9.57, 8.49, 1.91], [5.05, 6.86, 0.18], [3.7, 9.51, 10.07], [7.48, 9.44, 3.32], [5.6, 9.19, 5.26], [1.07, 3.21, 7.93], [9.02, 6.95, 0.01], [9.41, 4.53, 2.12], [6.23, 6.24, 5.44], [0.51, 6.56, 2.67], [5.23, 0.36, 0.53], [0.16, 9.31, 10.4], [2.55, 8.08, 1.15], [3.06, 2.81, 10.55], [0.35, 4.49, 4.88], [4.69, 9.46, 2.34]], "Sn": [[4.64, 5.51, 4.21], [9.83, 3.8, 7.5], [9.68, 3.66, 3.94], [7.15, 10.48, 5.1], [9.25, 2.06, 0.91], [1.48, 6.04, 4.42], [3.89, 1.05, 10.05], [7.15, 0.16, 8.87], [5.01, 5.84, 9.13], [1.39, 9.65, 1.06], [7.03, 7.59, 4.01], [1.29, 3.91, 9.89], [6.41, 2.89, 3.22], [3.58, 9.3, 8.1], [5.14, 8.93, 0.48], [3.91, 9.02, 4.23], [9.92, 0.53, 6.24], [9.34, 6.5, 2.09], [8.92, 9.06, 0.08]]}}, "density": {"method": "The volume that VASP's r²SCAN+rVV10 gave after the learned potential's quench.", "known_error": "It was 4% from the measured density (root mean square) in 45 oxide glasses and dense films.", "g_per_cm3": 6.16}, "thermal_conductivity": {"method": "Calculated by the harmonic theory of Allen and Feldman, in r²SCAN+rVV10 without spin, by our plane-wave PAW DFT code. That relaxed the cell's atoms again at its volume, to 0.003 eV/Å, and found its force constants by perturbation theory, at 500 eV and Γ. They were interpolated to 4×4×4 wavevectors, with the long-ranged forces of the Born charges. A mode's diffusivity sums its couplings to the others by the heat flux, and we gave that sum's delta function a Gaussian's standard deviation of 1.1 meV, which is four spacings of the lower half of the modes. The modes have Bose–Einstein statistics, and the structure is frozen at every temperature. Anharmonicity, the long free paths of sound waves, any electrons' heat and a film's interfaces are left out.", "known_error": "It usually reads low, and it failed its check on films. For about 55 bulk oxide glasses at room temperature, it gave a median 0.8 of the measured value, and 0.65 to 1.1 for eight in ten. About a quarter of those were measured as diffusivities, which we multiplied by our own heat capacities. For 19 oxide and nitride films the median was 0.8 too, but that range was 0.5 to 1.6, and it predicted the changes between one laboratory's films no better than assuming none. In–Zn and In–Ga–Zn oxides read 0.45 to 0.75, and no oxide of Hf or Zr could be checked. Other temperatures are nearly unchecked, and the cold values can be much lower still, as Si₃N₄'s was at 100 K.", "at_300_k_w_per_m_k": 0.793, "along_x_y_and_z_at_300_k_w_per_m_k": [0.828, 0.769, 0.781], "by_temperature_w_per_m_k": {"100 K": 0.435, "150 K": 0.577, "200 K": 0.675, "250 K": 0.744, "300 K": 0.793, "400 K": 0.853, "500 K": 0.886, "600 K": 0.906}}, "dielectric_response": {"method": "Perturbation theory in r²SCAN+rVV10 by our DFT code, on a shifted 2×2×2 mesh, with the ions' part from the harmonic modes at Γ. One soft mode can dominate that part in a cell.", "known_error": "These weren't themselves checked against measurements. In 356 oxide cells both constants were a median 2% above those of a method in VASP, whose static constant erred by about 25% against measured oxides. That one was 1.6 to 1.8 times too high for five of nine films with much La or Zr, and only 0.4 to 0.6 of the four highest measured constants, those of Nb₂O₅, SrTa₂O₆, LaLuO₃ and a bismuth borate.", "electronic_dielectric_constant": 4.1, "static_dielectric_constant": 14.2, "mean_born_charges_e": {"Ga": 3.06, "In": 3.25, "O": -2.05, "Sn": 4.05}}, "run_times": ["r²SCAN+rVV10 relaxation, perturbation theory with a field and Allen–Feldman sums in our DFT code (97 atoms): 727 s on 16 vCPUs (AMD EPYC)."]}